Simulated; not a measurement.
{"formula": "Au5Sn", "space_group": "R32", "property": "phonon-limited electrical resistivity", "method": {"name": "Harmonic phonons and their coupling to the electrons by linear response in PBEsol, with spin–orbit coupling, and then the Boltzmann equation, whose result our own script scales to the converged plasma energy", "program": "dft", "known_error": "In our tests on 16 heavy metals it gave 0.6 to 1.3 times the measured resistivities, and typically 0.85 times."}, "notes": ["The mesh of phonons stands for a supercell 13 Å wide. The electrons' smearing of 0.4 eV, with which the phonons were calculated, can hide a weak charge-density wave. For the sums over the Fermi surface, the phonons and their coupling were interpolated onto a much denser mesh.", "The resistivity that is given without an axis is the inverse of the conductivity's mean over directions, the mean free path is a mean too, and the plasma energy a root mean square.", "In our tests on 19 superconductors, which were without spin–orbit coupling, λ in PBEsol missed the value inferred from experiment by a factor of 1.4 on average.", "It's in PBEsol since we don't run r²SCAN's linear response with spin–orbit coupling."], "caution": "Some of these results are doubtful; see the notes after them.", "values": {"resistivity_300K_microohm_cm": 16, "resistivity_by_axis_300K_microohm_cm": {"a": 16, "c": 19}, "resistivity_rise_300K_percent_per_K": 0.34, "resistivity_77K_microohm_cm": 3.8, "resistivity_of_8nm_wire_along_best_of_three_axes_300K_microohm_cm": 28, "current_weighted_mean_free_path_300K_nm": 8.5, "drude_lifetime_300K_fs": 8.4, "electronic_thermal_conductivity_by_wiedemann_franz_300K_W_per_m_K": 44, "plasma_energy_eV": 6.0, "plasma_energy_by_axis_eV": {"a": 6.2, "c": 5.5}, "root_mean_square_fermi_speed_1e6_m_per_s": 0.89, "states_of_both_spins_at_fermi_level_per_eV_per_atom": 0.31, "electron_phonon_coupling_lambda": 0.47, "transport_electron_phonon_coupling": 0.5, "phonon_energy_below_which_half_of_the_transport_coupling_lies_meV": 6.2, "phonon_energy_below_which_half_of_the_resistivity_at_77K_lies_meV": 5.9}, "structure": {"cell": {"a": 5.133, "c": 14.511}, "sites": [["Au", "6c", 0, 0, 0.1698], ["Au", "9d", 0.6716, 0, 0], ["Sn", "3b", 0, 0, 0.5]], "relaxed_in": "r²SCAN", "starting_structure": "a measured one from the Crystallography Open Database"}, "ground_state": {"method": "r²SCAN", "program": "dft", "energy_above_hull_meV_per_atom": 36, "magnetic_order": "none"}, "notes_on_the_results": {"notes": ["The values aren't for the structure given, but for the one to which it relaxes again in PBEsol without spin–orbit coupling, where its volume is 2.9% smaller.", "In μΩ cm, the resistivity is 1207 times the transport coupling, λ_tr, over the square of the plasma energy in eV, times 0.99 for how fully 300 K excites the phonons, and times 0.99 for the rest: the current favours the states that scatter least, and the bands change within kT of the Fermi level. The rise with temperature and the value at 77 K are by Ziman's formula, which at 77 K lay 10 to 80% above the full Boltzmann equation in our tests.", "The wire is a square one along a, the best of three directions at right angles, whose walls scatter every electron diffusely. Wires in other directions may differ: in our two tests on cubic metals, they gave up to 7% more in NiAl, and about twice as much in ReO₃.", "The mean free path isn't scaled to the converged plasma energy, and its convergence with the mesh for the Fermi surface wasn't checked. With an eighth of the points on the mesh for the Fermi surface, the resistivity comes out 2% lower, and the wire's differs by 1%. The full mesh's density of states is within 3% of the converged one. The phonons' own mesh wasn't refined. At q = (0, 0, 1.5) and q = (0.5, 0, 0.5) in the reciprocal axes of the cell that is given, where a distortion would double the primitive cell, the phonons are merely interpolated, so an instability there could be missed."]}, "run_times": {"this_property": ["PBEsol single point, 2 runs (6 atoms): 6 s (108 k-points) and 14 s (800 k-points) on 4 vCPUs (AMD EPYC).", "PBEsol relaxation (6 atoms, 432 k-points, 6 steps): 16 s on 4 vCPUs (AMD EPYC).", "PBEsol+SOC DFPT electron–phonon coupling with its ground state, Boltzmann resistivity and Eliashberg equations (6 atoms, 432 k-points, 16-point q-mesh, 8,192-point fine k- and q-mesh): 2.0 h on 60 vCPUs (Intel Xeon).", "Together these used 118 vCPU-hours."]}}